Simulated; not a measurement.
{"step": "CH3CH* → CH2CH* + H*", "face": "HfN(100)", "about": "Part of a network of reactions for the thermal atomic layer deposition of HfN on itself. The slab was cut from the crystal at rev-vdW-DF2's lattice (a = 4.529 Å), and is 6.9 Å thick, with its lowest 50% of atoms held and Hf and N outermost. In rev-vdW-DF2 it had the lowest surface energy of 6 endings with the film's own formula, of 6 low-index faces that aren't polar, each in its smallest cell. In rev-vdW-DF2's tests of this slab with Cl, CO and an adatom, a finer k-mesh than the energies' moved an energy of adsorption by up to 0.02 eV (1.1%), a wider cell (where the site was the same) by 0.01 eV (0.6%), and more held layers by 0.07 eV (3.0%), where the percentages are of those energies' mean size. Its low work function can bring the program's warning of density in the vacuum, but 7.5 Å more vacuum moved the energies of NH₃, NH₂ and Br by at most 0.001 eV (0.1% of their binding). Vibrations are taken on a rigid slab, so by the reduced mass the stretch of a bond to one of its N, other than H's, can be a quarter or more too low.", "method": "Plane-wave PAW DFT in our DFT code. rev-vdW-DF2 made the structures and vibrations, from starts that learned potentials proposed, and r²SCAN+rVV10, optB88-vdW and RPBE are single points on those structures. optB88-vdW is close kin to rev-vdW-DF2, so their agreement shows little, and RPBE has no dispersion, so it binds large fragments too weakly. A star marks what is adsorbed. Each fragment is alone in its cell on a clean face, where a film that grows is crowded and rough. Energies are electronic, with no zero-point energy unless they say so. The slab is Hf40N40, with its lowest 40 atoms held, in a cell of 1.03 nm² by 25 Å, with a dipole correction. Its k-mesh is 2×2 shifted for structures and 3×3 for energies, which are extrapolated from a Gaussian smearing of 0.2 eV. Each energy had a search for lower electronic states. rev-vdW-DF2's also tested for a magnet, and the other methods have spin only where it found one. Wavenumbers are with the slab held still, so by the reduced mass the stretch of a bond to one of its atoms is too low, by up to about half where that atom is much the lighter. Reactants and products are each at their lowest found, and apart, from runs that aren't among those timed here. Atoms count as bonded within 1.22 times the sum of their covalent radii plus 0.1 Å, and hollows of different stacking aren't told apart.", "search": "The learned potential PET-MAD began 18 scans and 40 guesses with the bonds half made, and refined the lowest, which it also tried at 24 other places. Another learned potential climbed from 32 copies of the lowest tops. DFT tried 3 of the lowest paths, and a lower one may exist. Moves between sites and conformers are taken to be faster than the step. One calculator jumped between all these structures, which is the likely cause of any warning on its trajectory's energy.", "known_errors": ["Against 15 barriers of small molecules on Ru, Rh, Ir and NiAl, derived from measurements (three are those of functionals that match molecular beams, one of them RPBE), the mean absolute error was 0.41 eV (46% of the mean size) in rev-vdW-DF2, 0.50 (55%) in r²SCAN+rVV10, 0.35 (39%) in optB88-vdW and 0.16 (18%) in RPBE. On average rev-vdW-DF2 put the 7 from the gas 0.56 eV (77%) too low, the 5 splittings on the surface 0.29 eV (31%) too low and the 3 recombinations 0.28 eV (22%) too high. In rev-vdW-DF2, 29 differences between them of over 0.2 eV (0.87 on average) were 58% off, and 86% had the right sign. So rev-vdW-DF2 missed our pass mark (0.2 eV and 25%, with differences under 50% off and 85% right in sign). RPBE met it. Trends between faces are barely tested. No measured case had a halogen, a precursor or a large ligand, or was on Mo or a silicide.", "A random 162 steps were searched again on PET-MAD alone, about three times as hard and from another seed. In rev-vdW-DF2 its top was over 0.1 eV lower (about 14% of a typical barrier) in 24, and that much higher in 11. Only 10 of the lower ones were converged saddles that lead to the products, and those were at most 0.5 eV lower.", "As a test of the program alone, VASP made r²SCAN+rVV10 single points on the same structures for 1099 steps of smaller fragments without spin. Its barriers differed from our DFT code's by a mean 0.004 eV (0.6% of their mean size), and by at most 0.03."], "outcome": "The top is a saddle that was converged on DFT's forces, with a negative curvature along its mode. DFT relaxations from its two sides gave the structures before and after it. Those could stop at 0.05 eV/Å, so either may be a shelf and no true minimum.", "top_above_the_reactants_eV": {"rev-vdW-DF2": 0.56, "r²SCAN+rVV10": 0.58, "optB88-vdW": 0.56, "RPBE": 0.71, "range": "0.15 eV, 25% of their mean size (0.02 eV without RPBE)"}, "reaction_energy_eV": {"rev-vdW-DF2": -0.22, "r²SCAN+rVV10": -0.28, "optB88-vdW": -0.29, "RPBE": -0.17, "range": "0.12 eV, 50% of their mean size (0.07 eV without RPBE)", "signs": "agree"}, "rates": {"about": "By transition-state theory, at kT/h over the highest in free energy of the top and the two sides, with no tunnelling, diffusion or count of equivalent paths. Where two fragments meet, a constant is per site, and is to be multiplied by both coverages. The adsorbate's atoms vibrate harmonically on a rigid slab, with imaginary modes and those under 50 cm⁻¹ raised to that, which understates the entropy of what is loosely bound.", "°C": [200, 300, 400], "forward": {"rev-vdW-DF2_zero_point_change_to_the_top_eV": -0.1, "rev-vdW-DF2_prefactor_over_the_top_at_300_°C_per_s": "2.3e+12", "log10_rate_constant_per_s": {"rev-vdW-DF2": [7.4, 8.3, 8.9], "r²SCAN+rVV10": [7.3, 8.2, 8.8], "optB88-vdW": [7.4, 8.3, 8.9], "RPBE": [5.8, 7.0, 7.8], "range": [1.6, 1.3, 1.1], "range_without_RPBE": [0.1, 0.1, 0.1]}}, "backward": {"rev-vdW-DF2_zero_point_change_to_the_top_eV": 0.02, "rev-vdW-DF2_prefactor_over_the_top_at_300_°C_per_s": "2.6e+12", "log10_rate_constant_per_s": {"rev-vdW-DF2": [3.9, 5.4, 6.4], "r²SCAN+rVV10": [3.1, 4.7, 5.9], "optB88-vdW": [3.1, 4.7, 5.9], "RPBE": [2.9, 4.5, 5.7], "range": [1.0, 0.9, 0.7], "range_without_RPBE": [0.8, 0.7, 0.5]}}}, "in_rev-vdW-DF2": {"apart": {"CH3CH*": "C to 2 Hf", "CH2CH*": "C to 2 Hf; C to 1 Hf", "H*": "H to 1 Hf"}, "along_the_path": {"before": {"eV_against_the_top_on_the_structures_mesh": -0.57, "parting_C3–H6_Å": 1.11, "bonded": "C to 2 Hf"}, "top": {"eV_against_the_top_on_the_structures_mesh": 0.0, "parting_C3–H6_Å": 1.66, "bonded": "C to 2 Hf; C to 1 Hf; H to 1 Hf"}, "after": {"eV_against_the_top_on_the_structures_mesh": -0.43, "parting_C3–H6_Å": 2.96, "bonded": "C to 2 Hf; C to 1 Hf; H to 2 Hf"}}, "at_the_top": {"bonds_to_the_slab_Å": {"C1–Hf(s)": [2.28, 2.5], "C3–Hf(s)": [2.59], "H6–Hf(s)": [1.94]}, "own_bonds_Å": {"C1–H2": 1.11, "C1–C3": 1.41, "C3–H4": 1.1, "C3–H5": 1.1}, "bader_charge_e": -1.09, "bader_charges_e": {"C1": -0.6, "H2": -0.05, "C3": -0.11, "H4": 0.03, "H5": -0.02, "H6": -0.34}, "work_function_eV": {"clean": 2.87, "with_it": 3.1}, "d_band_centre_of_the_bonded_atoms_when_clean_eV": 1.44, "largest_move_of_a_slab_atom_Å": 0.37, "wavenumbers_cm-1": "690i 153 191 269 351 422 570 770 914 1047 1070 1215 1256 1423 1475 2867 2928 3024", "structure_Å": "C1 0.00 0.00 1.95; H2 0.30 -0.99 2.35; C3 0.71 1.02 2.60; H4 1.18 0.86 3.57; H5 0.42 2.08 2.46; H6 2.23 1.23 1.98; Hf(s) 1.67 0.66 0.22; Hf(s) -1.26 -0.28 0.07"}}, "run_times": ["a search for a fragment's poses with the learned potential PET-MAD (86 atoms): 145 s on 16 vCPUs (AMD EPYC).", "a search for a step's saddles with the learned potential PET-MAD (86 atoms): 964 s on 16 vCPUs (Intel Xeon).", "rev-vdW-DF2 search for a saddle and its ends in our DFT code, with the learned potential PET-MAD choosing the steps (86 atoms): 3,434 s on 16 vCPUs (Intel Xeon).", "rev-vdW-DF2 relaxation of a slab in our DFT code (80 atoms): 41 s on 16 vCPUs (AMD EPYC).", "rev-vdW-DF2 single point on a slab in our DFT code, with a search for lower electronic states, 3 runs (80 to 86 atoms): 50 to 732 s each on 16 vCPUs (AMD EPYC, Intel Xeon).", "r²SCAN+rVV10 single point on a slab in our DFT code, with a search for lower electronic states, 2 runs (80 to 86 atoms): 184 to 185 s each on 16 vCPUs (AMD EPYC).", "optB88-vdW single point on a slab in our DFT code, with a search for lower electronic states, 2 runs (80 to 86 atoms): 68 to 138 s each on 16 vCPUs (AMD EPYC).", "RPBE single point on a slab in our DFT code, with a search for lower electronic states, 2 runs (80 to 86 atoms): 60 to 82 s each on 16 vCPUs (AMD EPYC, Intel Xeon).", "searches for saddles and their ends with a learned potential, and not DFT (86 atoms): 16 s on one shared H100.", "rev-vdW-DF2 force constants of an adsorbate by finite differences in our DFT code (86 atoms): 1,128 s on 16 vCPUs (AMD EPYC)."]}